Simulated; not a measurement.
{"formula": "TaW4Ir5", "space_group": "P4/mmm", "property": "orbital make-up of the electronic states", "method": {"name": "r²SCAN, with Löwdin's projections of the states", "program": "our DFT code", "known_error": "In our tests on 61 crystals, our DFT code and VASP agreed within 0.05 eV on a centre and 1 point on a share nine times in ten, but another choice of orbitals often changes a share by 10 to 60% of itself, and typically moves a centre by 0.1 eV, or by 0.3 for an early metal's d and 0.7 for a metal's p."}, "notes": ["Our DFT code projects the states on free atoms' orbitals, made orthogonal by Löwdin's method, and our own script averages over energy, so counts and shares are approximate.", "A shell's centre is the mean energy of the middle 80% of its filled states, over all its element's atoms, and its marks are the means around their 10% and 90% points. Its count includes its share of the bonds, so a formally empty shell has one too.", "Energies are from the Fermi level, and states are counted down to −12 eV, or −17 for Ta 5d and W 5d. A shell may have gaps between its marks, so its centre is a mean and needn't be a level. Weight in a distant band can pull a mark far out, and the centre too.", "Densities of states are of both spins, and are converged to about 5%, except beside narrow peaks and in dips. Those at the Fermi level are averaged over about 0.1 eV, so beside a steep edge they take in its tail.", "The rest of the states lies in shells that aren't named, such as most elements' outer s, or in no orbital, as between the atoms. Most metals' empty p shells aren't projected on, so their neighbours' counts and shares take in part of that weight.", "These states are calculated without spin–orbit coupling, which would split Ir 5d, Ta 5d and W 5d."], "structure": {"cell": {"a": 2.778, "c": 19.525}, "sites": [["Ta", "1a", 0, 0, 0], ["W", "2g", 0, 0, 0.2007], ["W", "2g", 0, 0, 0.4004], ["Ir", "1d", 0.5, 0.5, 0.5], ["Ir", "2h", 0.5, 0.5, 0.104], ["Ir", "2h", 0.5, 0.5, 0.3016]], "relaxed_in": "r²SCAN", "starting_structure": "a calculated one from the Alexandria database"}, "values": {"filled_shells": {"Ta 5d": {"electrons_per_atom": 4.0, "centre_eV": -2.77, "lower_mark_eV": -5.8, "upper_mark_eV": -0.5}, "W 5d": {"electrons_per_atom": 4.9, "centre_eV": -3.27, "lower_mark_eV": -6.3, "upper_mark_eV": -0.7}, "Ir 5d": {"electrons_per_atom": 7.8, "centre_eV": -3.62, "lower_mark_eV": -6.1, "upper_mark_eV": -1.2}}, "states_at_the_fermi_level_per_eV_per_atom": 0.46, "mean_states_per_eV_per_atom_in_ranges_from_the_fermi_level": {"−1.5 to 0 eV": 0.85, "−0.3 to 0 eV": 0.58, "0 to 0.3 eV": 0.41, "0 to 1.5 eV": 0.57}, "shares_at_the_fermi_level_percent": {"W 5d": 45, "Ir 5d": 31, "Ta 5d": 13, "the rest": 11}, "states_at_the_fermi_level_per_eV_per_atom_of_its_element": {"Ta 5d": 0.62, "W 5d": 0.52, "Ir 5d": 0.29}}, "ground_state": {"method": "r²SCAN", "program": "our DFT code", "energy_above_hull_meV_per_atom": 60, "magnetic_order": "none"}, "notes_on_the_results": {"notes": ["Within 1.5 eV of the Fermi level the density of states, per eV and atom and averaged over about 0.1 eV, is highest (1.09) at the lower end of that range. Within 1.5 eV of the Fermi level it is lowest (0.34) at +0.55 eV."]}, "run_times": {"this_property": ["Our DFT code, r²SCAN single point with density of states (10 atoms, 507 k-points, 2,304-point k-mesh for the density of states): 22 s on 16 vCPUs (AMD EPYC)."]}}